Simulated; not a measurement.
{"formula": "BiCr(PO4)2", "space_group": "P-3m1", "property": "Bader charges", "method": {"name": "r²SCAN+U (U = 1 eV on Cr), with Bader's analysis of the density", "program": "our DFT code", "known_error": "In our tests on over 100 crystals, our DFT code's and VASP's mean charges of an element differed by 0.01 e in the median, and by about 0.3 e at most, in perchlorates, where our DFT code's match a calculation with all the electrons."}, "notes": ["A Bader charge is not an oxidation state: in a salt it's usually smaller, and in an alloy it also counts how the atoms share the space.", "Our own script averages the atoms' charges, and gives any maximum of the density on a bond between two like atoms of a non-metal or metalloid to those atoms.", "The values leave out spin–orbit coupling.", "The remaining notes are on the crystal's structure and ground state.", "In our tests on oxides, the gap in r²SCAN with a U missed measured ones by 0.5 eV on average, and was about as often too wide as too narrow.", "With spin–orbit coupling a gap in r²SCAN+U is usually too narrow, so it needn't be nearer the real one than the gap without.", "r²SCAN+U can choose the wrong magnetic order, or give one to a crystal that really has none."], "values": {"mean_charges_e": {"Bi": 2.15, "Cr": 2.03, "P": 3.9, "O": -1.5}, "mean_basin_volumes_Å3": {"Bi": 16.9, "Cr": 7.7, "P": 2.7, "O": 14.5}}, "structure": {"cell": {"a": 5.089, "c": 6.587}, "sites": [["Bi", "1a", 0, 0, 0], ["Cr", "1b", 0, 0, 0.5], ["P", "2d", "1/3", "2/3", 0.2313], ["O", "2d", "1/3", "2/3", 0.0004], ["O", "6i", 0.1679, 0.8321, 0.3053]], "relaxed_in": "r²SCAN+U (U = 1 eV on Cr)", "starting_structure": "a calculated one from the Alexandria database"}, "ground_state": {"method": "r²SCAN+U", "program": "our DFT code", "energy_above_hull_meV_per_atom": 67, "magnetic_order": "antiferromagnetic"}, "run_times": {"this_property": ["Our DFT code, r²SCAN+U single point with Bader charges (24 atoms, 144 k-points, spin-polarised): 35 s on 16 vCPUs (AMD EPYC)."]}}